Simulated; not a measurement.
{"formula": "KTlMn2Cl6", "space_group": "C2/c", "property": "magnetic ground state among collinear orders", "method": {"name": "r²SCAN+U+rVV10 (U = 1.7 eV on Mn)", "program": "dft", "known_error": "On oxides and halides with a U in our tests, it told rightly whether a magnet has a net moment or is an antiferromagnet in 158 of 184, missed measured ordered moments by 0.3 μB on average, and gave an order to 10 of 11 that really have none. Its competing phases and elements may have used any of our builds. Put on one zero, their energies agreed within 0.13 meV per atom in nine of ten, but about one magnetic run in fifty ended in another state."}, "notes": ["The moments are spins alone, and a site's is that within a sphere whose radius is about 0.4 of its atom's shortest bond.", "A label such as Cl2 counts that element's sites, in the structure's order.", "The values with spin–orbit coupling rest on a further run, with no atom moved and the spins started along c. All the others leave it out.", "In our tests on five chlorides and bromides, the gap in r²SCAN with a U was up to 1.5 eV too narrow.", "With spin–orbit coupling a gap in r²SCAN+U+rVV10 is usually too narrow, so it needn't be nearer the real one than the gap without."], "caution": "Some of these results are doubtful; see the notes after them.", "structure": {"cell": {"a": 14.306, "b": 11.236, "c": 7.475, "beta": 104.71}, "sites": [["K", "4e", 0, 0.1043, 0.25], ["Tl", "4e", 0, 0.6788, 0.25], ["Mn", "8f", 0.2211, 0.4062, 0.2292], ["Cl", "8f", 0.1119, 0.1063, 0.6477], ["Cl", "8f", 0.153, 0.2253, 0.1102], ["Cl", "8f", 0.1507, 0.4503, 0.4894]], "relaxed_in": "r²SCAN+U+rVV10 (U = 1.7 eV on Mn)", "starting_structure": "a calculated one from the Alexandria database"}, "values": {"magnetic_order": "antiferromagnetic", "kind_of_order_is_decided_in_this_method": true, "net_moment_μB_per_formula_unit": 0.0, "site_moments_μB": {"Mn": [4.32, -4.32], "Cl2": [0.04, -0.04]}, "with_spin_orbit": {"sizes_of_spin_moments_μB": {"Mn": 4.31}}, "without_it_on_the_same_k_points": {"sizes_of_spin_moments_μB": {"Mn": 4.32}}, "list_of_orders": [{"order": "the ground state's order (spins opposed in all of the Mn–Mn pairs at 4.30 Å, all at 5.10 Å and none at 6.44 Å)", "energy_meV_per_magnetic_atom": -14.5}, {"order": "spins opposed in all of the Mn–Mn pairs at 4.30 Å, all at 5.10 Å and all at 6.44 Å", "energy_meV_per_magnetic_atom": -14.5}, {"order": "spins opposed in all of the Mn–Mn pairs at 4.30 Å, none at 5.10 Å and all at 6.44 Å", "energy_meV_per_magnetic_atom": -14.0}, {"order": "spins opposed in all of the Mn–Mn pairs at 4.30 Å, none at 5.10 Å and none at 6.44 Å", "energy_meV_per_magnetic_atom": -13.9}, {"order": "parallel spins", "energy_meV_per_magnetic_atom": 0}]}, "ground_state": {"method": "r²SCAN+U+rVV10", "program": "dft", "energy_above_hull_meV_per_atom": 90}, "notes_on_the_results": {"notes": ["By their coarse meshes of k-points, the list's energies can be several meV off.", "The crystal's relaxation moved far from the starting structure.", "Spins are opposed in all of the Mn–Mn pairs at 4.29 Å and in all at 5.12 Å. The spins form alternating (001) layers, 3.6 Å apart.", "This is the lowest state found from 15 collinear starts. The list's distances and energies, per Mn, are from rougher runs with fewer k-points, on the structure relaxed from parallel spins. With the two compared states relaxed and with the full k-points, this state lies 14.9 meV per Mn below parallel spins. The list leaves out further states, from −7.9 up."]}}